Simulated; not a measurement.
{"formula": "La3Au3Sb4", "space_group": "I-43d", "property": "vacancy", "of": {"defect": "La vacancy", "charge": 0}, "method": {"name": "r²SCAN+rVV10 supercell, relaxed in a fixed cell", "program": "dft", "known_error": "In 25 pure metals the vacancy's energy was 0.3 eV from the measured one on average and up to 1.1 eV off, and five vacancies other than O's in compounds with a gap were 0.2 to 1.1 eV too low; no alloy or metallic compound was checked, and of magnetic compounds only two oxides, whose O vacancies were 0.3 and 0.9 eV too high."}, "notes": ["It is in a supercell of 60 atoms that repeats every 10.2 Å.", "In the compound the chemical potential of La is at most its element's, and wherever it is lower, the vacancy costs less by as much.", "Only the neutral defect was calculated, though in a crystal with a gap a charged one may cost less.", "The values leave out spin–orbit coupling.", "The remaining notes are on the crystal's structure and ground state.", "Without spin–orbit coupling, a narrow gap in r²SCAN+rVV10 of a compound of Sb, Te, Hg or Tl can be too wide as well as too narrow.", "With spin–orbit coupling a gap in r²SCAN+rVV10 is usually too narrow, so it needn't be nearer the real one than the gap without."], "caution": "The crystal's structure or ground state is in some doubt; see the notes after the results.", "values": {"formation_energy_with_its_atom_put_in_its_element_eV": 5.7, "the_same_with_no_atom_moved_eV": 5.93, "element_as": "double hcp La (space group P6_3/mmc)", "change_of_net_moment_muB": null}, "structure": {"cell": {"a": 10.158}, "sites": [["La", "12a", 0.375, 0, 0.25], ["Au", "12b", 0.875, 0, 0.25], ["Sb", "16c", 0.0846, 0.0846, 0.0846]], "relaxed_in": "r²SCAN+rVV10", "starting_structure": "a calculated one from the Materials Project"}, "ground_state": {"method": "r²SCAN+rVV10", "program": "dft", "energy_above_hull_meV_per_atom": 0, "magnetic_order": "none"}, "notes_on_the_results": {"notes": ["Relaxing moves the nearest atoms: 4 Au by 0.22 Å inwards; 8 Sb by under 0.01 Å on average.", "It has no moment in this cell, where both spins share an odd number of electrons equally, though a lone vacancy would have at least one unpaired. The crystal's gap in r²SCAN+rVV10 is 0.75 eV, and the vacancy leaves 3.0 empty states about 0.1 eV above the valence band.", "A learned potential (PET-OMat) gave DFT its first guess, and found no other low minimum by pushing the atoms around this vacancy. Six further starting structures for DFT had a new bond between two of the vacancy's anions, or one anion moved into the empty site. Those gave no clearly lower form. Also relaxed: the same site from a starting structure with bonded anions, 0.14 eV higher (its largest move is Sb's 1.22 Å and its shortest new contact is Sb–Sb at 3.15 Å); the same site from a starting structure with an anion in the empty site, 1.45 eV higher (its largest move is Sb's 3.02 Å, its shortest new contact is Au–Sb at 2.89 Å and its highest filled level lies about 0.5 eV above the valence band).", "The remaining notes are on the crystal's structure and ground state.", "The ground state's band edges weren't searched for again with spin–orbit coupling, so its gap with that may be too wide."]}, "run_times": {"this_property": ["The learned potential PET-OMat, relaxations of a supercell with a vacancy (59 atoms, 1 defect position): 30 s on 16 vCPUs (AMD EPYC).", "r²SCAN+rVV10 relaxation in a fixed cell, 8 runs (9 k-points): from 53 s (59 atoms, 6 steps) to 6.7 min (59 atoms, 16 steps) on 16 vCPUs, summing to 18 min.", "r²SCAN+rVV10 single point, 17 runs (59 atoms): from 43 s (9 k-points) to 2.6 min (9 k-points, spin-polarised) on 16 vCPUs, summing to 26 min.", "r²SCAN+rVV10 single point (20 atoms, 96 k-points): 32 s on 4 vCPUs (AMD EPYC).", "Together these used 12 vCPU-hours.", "Its runs, timed or not, include those on the perfect crystal, but not any shared ones behind its element's energy."]}}